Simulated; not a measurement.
{"material": "amorphous LaTaO₄ on GaSb", "family": "amorphous insulators on silicon, germanium and other cubic channels", "design": {"channel": "GaSb", "host": "La", "guest": "Ta", "share": 0.5, "nitrogen": 0}, "what": "one periodic stack of amorphous LaTaO₄ and GaSb(001), with two interfaces", "formula": "Ga48La24Ta24O108Sb40", "method": "A stack is periodic, with two abrupt interfaces on GaSb(001), and has no native oxide, interlayer, hydrogen or fixed charge. Both of the channel's faces end in Ga. The insulator has just enough extra anions to take the electrons of the faces' cut bonds. The insulator was melted and quenched between the faces by the learned potential PET-MAD, with every mass set to 25 u, under restraints that keep the channel whole, its back bonds free of anions, the anions apart and the film unpolarised. Then r²SCAN relaxed it for up to about eight steps at one k-point, with the channel's inner planes held, and lined up the two sides by the potentials at their atoms. The insulator's edges are medians over 6 cells of the glass alone, which PET-MAD quenched and r²SCAN relaxed. They are from PBE0 with 1/ε∞ of exact exchange, in one snapshot of PET-MAD's zero-point and 300 K vibrations. The channel's edges are HSE06's at r²SCAN's lattice, with the valence edge raised as spin–orbit coupling raises r²SCAN's. The code is our DFT code, but for the channel's lattice and spin–orbit shift and the glass's ε∞, which are VASP's.", "check_against_measurements": {"summary": "This method failed its check, against internal photoemission from one group on 12 channels and photoemission from seven groups on silicon. Between channels, a change in the insulator's conduction edge over the channel's valence edge was 0.68 eV off (root mean square), where 0.5 was allowed and predicting no change gives 0.70. A change of insulator was 0.69 eV off for electrons, against 0.64, and 0.87 for holes, against 0.92. Without silica, both were about twice as far off as predicting no change. Against internal photoemission, the conduction edges of insulators other than silica lay 0.5 eV too low on silicon, on average, and 0.5 eV too high on germanium. Barriers for holes were 0.7 eV too high on average, and Al₂O₃'s and HfO₂'s on silicon 0.9 to 2.3 eV too high. Nine of the alloy channels weren't compared, SiGe among them. The channel's gap, which the barrier for electrons subtracts, is unchecked, as are the density, the permittivity and the bonds.", "properties": {}}, "caveats": ["The potential feels no long-range field, and it sets where the ions near the interface end up, and so the interface's dipole. Melting eight pairs again in r²SCAN moved their mean barriers by up to 0.7 eV, and the standard errors leave that out.", "A stack has a gap if r²SCAN gives it over 0.3 eV at its one k-point. The others are averaged in, and the mean is unsound if they are the majority.", "By our own rule, a cell is partly crystallised if its cations' strongest Bragg peak is over half a perfect crystal's. Glassy ones have 0.15 to 0.4 of it, and some lie between.", "The hybrid's gaps of these glasses can miss those of real films by about 2 eV either way. Silica's is 9.9 eV against a measured 8.9 (Afanas'ev and Stesmans, 2000)."], "this_stack": {"electron_barrier_ev": 2.083, "hole_barrier_ev": 3.197, "r2scan_gap_at_one_k_point_ev": 1.099}, "mean_of_all_stacks": {"electron_barrier_ev": 2.009, "hole_barrier_ev": 3.271, "percent_with_a_gap": 100.0}, "partly_crystallised": false, "strongest_bragg_peak_of_the_cations": 0.181, "mean_atom_of_the_channel_faces": {"bonds_to_insulator_anions": 1.938, "bonds_to_insulator_cations": 0.0, "bonds_along_the_face": 0.0, "share_with_under_four_bonds": 0.062}, "largest_force_left_ev_angstrom": 0.33, "quench_ps": 14.1, "structure_from_learned_potential": {"lattice_angstrom": [[12.272, 0.0, 0.0], [0.0, 12.272, 0.0], [0.0, 0.0, 33.628]], "sites_fractional": [["Ga", 0.9882, 0.968, 0.4536], ["Ga", 0.2577, 0.2759, 0.4581], ["Ga", 0.0108, 0.5575, 0.4599], ["Ga", 0.2511, 0.7186, 0.4411], ["Ga", 0.5101, 0.0258, 0.4581], ["Ga", 0.7229, 0.1951, 0.4663], ["Ga", 0.4727, 0.4602, 0.4559], ["Ga", 0.7587, 0.8108, 0.4624], ["Sb", 0.1094, 0.3846, 0.4162], ["Sb", 0.3669, 0.1312, 0.4125], ["Sb", 0.1284, 0.8683, 0.4058], ["Sb", 0.3926, 0.6061, 0.4047], ["Sb", 0.6322, 0.3587, 0.4177], ["Sb", 0.8739, 0.118, 0.4141], ["Sb", 0.619, 0.8887, 0.4103], ["Sb", 0.8558, 0.6419, 0.4159], ["Ga", 0.9988, 0.2505, 0.3677], ["Ga", 0.252, 0.003, 0.3646], ["Ga", 0.9925, 0.7436, 0.3649], ["Ga", 0.2433, 0.4933, 0.3652], ["Ga", 0.501, 0.2504, 0.3669], ["Ga", 0.751, 0.0018, 0.3645], ["Ga", 0.5055, 0.7524, 0.3643], ["Ga", 0.7473, 0.4963, 0.369], ["Sb", 0.125, 0.125, 0.3193], ["Sb", 0.375, 0.375, 0.3193], ["Sb", 0.125, 0.625, 0.3193], ["Sb", 0.375, 0.875, 0.3193], ["Sb", 0.625, 0.125, 0.3193], ["Sb", 0.875, 0.375, 0.3193], ["Sb", 0.625, 0.625, 0.3193], ["Sb", 0.875, 0.875, 0.3193], ["Ga", 0.0, 0.0, 0.2737], ["Ga", 0.25, 0.25, 0.2737], ["Ga", 0.0, 0.5, 0.2737], ["Ga", 0.25, 0.75, 0.2737], ["Ga", 0.5, 0.0, 0.2737], ["Ga", 0.75, 0.25, 0.2737], ["Ga", 0.5, 0.5, 0.2737], ["Ga", 0.75, 0.75, 0.2737], ["Sb", 0.125, 0.375, 0.2281], ["Sb", 0.375, 0.125, 0.2281], ["Sb", 0.125, 0.875, 0.2281], ["Sb", 0.375, 0.625, 0.2281], ["Sb", 0.625, 0.375, 0.2281], ["Sb", 0.875, 0.125, 0.2281], ["Sb", 0.625, 0.875, 0.2281], ["Sb", 0.875, 0.625, 0.2281], ["Ga", 0.0, 0.25, 0.1825], ["Ga", 0.25, 0.0, 0.1825], ["Ga", 0.0, 0.75, 0.1825], ["Ga", 0.25, 0.5, 0.1825], ["Ga", 0.5, 0.25, 0.1825], ["Ga", 0.75, 0.0, 0.1825], ["Ga", 0.5, 0.75, 0.1825], ["Ga", 0.75, 0.5, 0.1825], ["Sb", 0.125, 0.125, 0.1369], ["Sb", 0.375, 0.375, 0.1369], ["Sb", 0.125, 0.625, 0.1369], ["Sb", 0.375, 0.875, 0.1369], ["Sb", 0.625, 0.125, 0.1369], ["Sb", 0.875, 0.375, 0.1369], ["Sb", 0.625, 0.625, 0.1369], ["Sb", 0.875, 0.875, 0.1369], ["Ga", 0.0088, 0.987, 0.0922], ["Ga", 0.2471, 0.257, 0.0928], ["Ga", 0.9966, 0.502, 0.0893], ["Ga", 0.2475, 0.7531, 0.0904], ["Ga", 0.4997, 0.9991, 0.0895], ["Ga", 0.7516, 0.2462, 0.0948], ["Ga", 0.5092, 0.4932, 0.0907], ["Ga", 0.7549, 0.7444, 0.0875], ["Sb", 0.1337, 0.3855, 0.0447], ["Sb", 0.3661, 0.1318, 0.0481], ["Sb", 0.1259, 0.8739, 0.0405], ["Sb", 0.3828, 0.6273, 0.0494], ["Sb", 0.6368, 0.3605, 0.0456], ["Sb", 0.872, 0.1133, 0.0546], ["Sb", 0.622, 0.87, 0.0408], ["Sb", 0.8684, 0.6077, 0.0372], ["Ga", 0.0144, 0.2301, 0.0158], ["Ga", 0.2172, 0.0456, 0.0003], ["Ga", 0.033, 0.7048, 0.9991], ["Ga", 0.2446, 0.5326, 0.0001], ["Ga", 0.4977, 0.2473, 0.0021], ["Ga", 0.7506, 0.004, 0.0024], ["Ga", 0.4644, 0.7729, 0.9979], ["Ga", 0.7386, 0.4674, 0.9876], ["La", 0.2389, 0.5169, 0.6206], ["O", 0.3477, 0.9135, 0.5826], ["Ta", 0.9935, 0.4733, 0.6904], ["Ta", 0.4636, 0.2477, 0.9143], ["O", 0.6844, 0.4895, 0.7401], ["La", 0.7123, 0.4647, 0.8684], ["O", 0.9709, 0.886, 0.8063], ["O", 0.8354, 0.2056, 0.9024], ["O", 0.268, 0.6717, 0.6563], ["La", 0.1855, 0.2229, 0.6647], ["O", 0.3326, 0.3076, 0.8924], ["La", 0.2096, 0.1599, 0.8803], ["La", 0.0205, 0.439, 0.8193], ["O", 0.3919, 0.5372, 0.8038], ["La", 0.207, 0.7503, 0.9183], ["O", 0.5658, 0.4631, 0.6501], ["O", 0.0688, 0.7735, 0.6746], ["O", 0.9906, 0.4612, 0.9519], ["O", 0.3524, 0.0433, 0.6529], ["O", 0.668, 0.127, 0.5927], ["O", 0.5743, 0.2757, 0.6949], ["O", 0.0193, 0.2415, 0.7995], ["O", 0.3277, 0.6776, 0.8705], ["Ta", 0.962, 0.7183, 0.6299], ["O", 0.6882, 0.8605, 0.5968], ["La", 0.2734, 0.4552, 0.7506], ["O", 0.6873, 0.9881, 0.6672], ["O", 0.9003, 0.6953, 0.7367], ["La", 0.5388, 0.88, 0.5487], ["O", 0.8596, 0.6244, 0.8855], ["Ta", 0.4068, 0.9863, 0.9362], ["O", 0.6862, 0.1199, 0.7306], ["O", 0.3738, 0.3611, 0.4764], ["O", 0.4393, 0.8507, 0.8254], ["O", 0.7877, 0.0166, 0.9515], ["Ta", 0.1327, 0.1794, 0.7699], ["O", 0.5483, 0.9406, 0.9217], ["O", 0.9336, 0.0365, 0.5641], ["La", 0.7376, 0.5139, 0.6286], ["O", 0.2469, 0.0998, 0.723], ["La", 0.9891, 0.9301, 0.7047], ["O", 0.0839, 0.3941, 0.6569], ["O", 0.6163, 0.9036, 0.7746], ["O", 0.037, 0.0726, 0.7496], ["O", 0.8261, 0.4713, 0.8046], ["O", 0.0529, 0.2469, 0.9102], ["Ta", 0.3219, 0.0696, 0.5953], ["O", 0.4831, 0.0884, 0.8074], ["La", 0.9676, 0.0716, 0.9368], ["Ta", 0.3373, 0.9885, 0.7074], ["Ta", 0.9163, 0.3213, 0.9238], ["O", 0.4536, 0.3596, 0.7539], ["La", 0.3831, 0.2999, 0.5443], ["O", 0.0095, 0.6001, 0.5141], ["O", 0.9736, 0.4476, 0.7475], ["O", 0.0451, 0.6306, 0.8065], ["O", 0.5887, 0.6425, 0.7902], ["O", 0.4992, 0.5315, 0.503], ["O", 0.8518, 0.3974, 0.6919], ["O", 0.4863, 0.0069, 0.7256], ["O", 0.1652, 0.2947, 0.7341], ["O", 0.2039, 0.42, 0.8133], ["O", 0.0797, 0.027, 0.4916], ["O", 0.2701, 0.0701, 0.9493], ["Ta", 0.6975, 0.2468, 0.5618], ["La", 0.7178, 0.1799, 0.6595], ["La", 0.677, 0.0675, 0.8896], ["O", 0.2851, 0.2226, 0.6064], ["Ta", 0.0248, 0.9022, 0.8628], ["Ta", 0.7085, 0.8253, 0.6503], ["O", 0.8957, 0.8413, 0.8828], ["O", 0.1508, 0.6196, 0.4624], ["O", 0.5879, 0.2674, 0.8865], ["O", 0.5084, 0.1479, 0.9591], ["La", 0.8753, 0.096, 0.7966], ["O", 0.1193, 0.5664, 0.7057], ["O", 0.6976, 0.8187, 0.5125], ["O", 0.413, 0.1098, 0.8937], ["O", 0.1046, 0.791, 0.7506], ["Ta", 0.8126, 0.4132, 0.7531], ["O", 0.4635, 0.6887, 0.9507], ["La", 0.8582, 0.8558, 0.5501], ["O", 0.1462, 0.8119, 0.8514], ["O", 0.8187, 0.7308, 0.8067], ["O", 0.9186, 0.2545, 0.9752], ["O", 0.4712, 0.7093, 0.5641], ["O", 0.5031, 0.5036, 0.8971], ["O", 0.341, 0.885, 0.9042], ["La", 0.3041, 0.4886, 0.8659], ["Ta", 0.9848, 0.5685, 0.9135], ["O", 0.2254, 0.5754, 0.554], ["O", 0.1848, 0.0436, 0.5685], ["O", 0.2806, 0.6581, 0.7462], ["O", 0.3394, 0.3874, 0.6759], ["O", 0.2718, 0.7525, 0.4948], ["O", 0.1171, 0.5667, 0.8867], ["Ta", 0.4727, 0.9535, 0.7861], ["O", 0.0085, 0.0543, 0.8597], ["O", 0.9956, 0.8693, 0.6095], ["La", 0.2475, 0.9362, 0.5096], ["La", 0.7071, 0.6925, 0.742], ["O", 0.2229, 0.1415, 0.812], ["O", 0.6436, 0.5465, 0.5724], ["O", 0.4358, 0.9445, 0.4955], ["Ta", 0.7793, 0.749, 0.8597], ["O", 0.4788, 0.5379, 0.723], ["La", 0.2778, 0.7536, 0.8065], ["O", 0.084, 0.1125, 0.9921], ["O", 0.7764, 0.4144, 0.9385], ["O", 0.4252, 0.1111, 0.56], ["Ta", 0.9771, 0.7413, 0.7806], ["Ta", 0.4886, 0.4036, 0.6911], ["O", 0.3925, 0.9012, 0.9845], ["La", 0.5098, 0.7703, 0.8833], ["O", 0.0481, 0.1892, 0.6068], ["O", 0.6129, 0.1078, 0.4842], ["O", 0.8171, 0.9414, 0.7402], ["O", 0.7613, 0.3227, 0.604], ["O", 0.4703, 0.3552, 0.961], ["O", 0.0875, 0.6554, 0.6093], ["O", 0.6247, 0.8269, 0.7016], ["O", 0.8553, 0.8213, 0.6646], ["O", 0.5982, 0.4076, 0.8128], ["O", 0.6846, 0.8668, 0.8649], ["Ta", 0.1496, 0.6662, 0.5214], ["Ta", 0.5257, 0.5089, 0.7786], ["O", 0.6074, 0.5376, 0.9773], ["O", 0.5704, 0.3142, 0.5479], ["Ta", 0.6735, 0.9702, 0.7252], ["O", 0.7897, 0.2285, 0.516], ["O", 0.3183, 0.5135, 0.952], ["O", 0.8981, 0.0678, 0.6563], ["O", 0.1722, 0.6571, 0.9867], ["O", 0.0044, 0.6982, 0.9435], ["O", 0.1261, 0.8028, 0.5462], ["O", 0.218, 0.2308, 0.5092], ["O", 0.9235, 0.4282, 0.8796], ["O", 0.085, 0.9199, 0.9157], ["O", 0.1187, 0.0108, 0.6511], ["La", 0.5858, 0.2305, 0.7763], ["La", 0.0525, 0.1687, 0.5318], ["Ta", 0.1936, 0.7101, 0.7046], ["O", 0.6616, 0.6524, 0.8716], ["O", 0.7856, 0.2731, 0.7671], ["Ta", 0.5029, 0.5643, 0.5565], ["O", 0.6888, 0.6761, 0.6583], ["O", 0.8562, 0.6946, 0.592], ["O", 0.9231, 0.5834, 0.6606], ["O", 0.7204, 0.1107, 0.8269], ["La", 0.1956, 0.8315, 0.6152], ["O", 0.8918, 0.8745, 0.4793], ["Ta", 0.4756, 0.5262, 0.9493], ["O", 0.2648, 0.8591, 0.6922], ["O", 0.4015, 0.4706, 0.5829], ["O", 0.3313, 0.9184, 0.763], ["Ta", 0.9984, 0.0479, 0.616]]}, "structure_after_r2scan": {"lattice_angstrom": [[12.272, 0.0, 0.0], [0.0, 12.272, 0.0], [0.0, 0.0, 33.628]], "sites_fractional": [["Ga", 0.9964, 0.9743, 0.4528], ["Ga", 0.2588, 0.2867, 0.4566], ["Ga", 0.0124, 0.5672, 0.4598], ["Ga", 0.2528, 0.7224, 0.4403], ["Ga", 0.5117, 0.0348, 0.4562], ["Ga", 0.7283, 0.2025, 0.4624], ["Ga", 0.4774, 0.4705, 0.4558], ["Ga", 0.761, 0.825, 0.4615], ["Sb", 0.1083, 0.3915, 0.4154], ["Sb", 0.3667, 0.1391, 0.4118], ["Sb", 0.1307, 0.8697, 0.4048], ["Sb", 0.3939, 0.6107, 0.4038], ["Sb", 0.6336, 0.3649, 0.4171], ["Sb", 0.8784, 0.1204, 0.4127], ["Sb", 0.6192, 0.8943, 0.4091], ["Sb", 0.8553, 0.6481, 0.4163], ["Ga", 0.0011, 0.2533, 0.3672], ["Ga", 0.2547, 0.0059, 0.3645], ["Ga", 0.9931, 0.7444, 0.3649], ["Ga", 0.245, 0.4959, 0.365], ["Ga", 0.5035, 0.2542, 0.3667], ["Ga", 0.7539, 0.0041, 0.364], ["Ga", 0.5082, 0.7551, 0.3639], ["Ga", 0.7501, 0.4998, 0.3689], ["Sb", 0.125, 0.125, 0.3193], ["Sb", 0.375, 0.375, 0.3193], ["Sb", 0.125, 0.625, 0.3193], ["Sb", 0.375, 0.875, 0.3193], ["Sb", 0.625, 0.125, 0.3193], ["Sb", 0.875, 0.375, 0.3193], ["Sb", 0.625, 0.625, 0.3193], ["Sb", 0.875, 0.875, 0.3193], ["Ga", 0.0, 0.0, 0.2737], ["Ga", 0.25, 0.25, 0.2737], ["Ga", 0.0, 0.5, 0.2737], ["Ga", 0.25, 0.75, 0.2737], ["Ga", 0.5, 0.0, 0.2737], ["Ga", 0.75, 0.25, 0.2737], ["Ga", 0.5, 0.5, 0.2737], ["Ga", 0.75, 0.75, 0.2737], ["Sb", 0.125, 0.375, 0.2281], ["Sb", 0.375, 0.125, 0.2281], ["Sb", 0.125, 0.875, 0.2281], ["Sb", 0.375, 0.625, 0.2281], ["Sb", 0.625, 0.375, 0.2281], ["Sb", 0.875, 0.125, 0.2281], ["Sb", 0.625, 0.875, 0.2281], ["Sb", 0.875, 0.625, 0.2281], ["Ga", 0.0, 0.25, 0.1825], ["Ga", 0.25, 0.0, 0.1825], ["Ga", 0.0, 0.75, 0.1825], ["Ga", 0.25, 0.5, 0.1825], ["Ga", 0.5, 0.25, 0.1825], ["Ga", 0.75, 0.0, 0.1825], ["Ga", 0.5, 0.75, 0.1825], ["Ga", 0.75, 0.5, 0.1825], ["Sb", 0.125, 0.125, 0.1369], ["Sb", 0.375, 0.375, 0.1369], ["Sb", 0.125, 0.625, 0.1369], ["Sb", 0.375, 0.875, 0.1369], ["Sb", 0.625, 0.125, 0.1369], ["Sb", 0.875, 0.375, 0.1369], ["Sb", 0.625, 0.625, 0.1369], ["Sb", 0.875, 0.875, 0.1369], ["Ga", 0.0083, 0.9874, 0.0926], ["Ga", 0.2471, 0.2584, 0.0926], ["Ga", 0.996, 0.5035, 0.0893], ["Ga", 0.2478, 0.7533, 0.0902], ["Ga", 0.4992, 0.0005, 0.0895], ["Ga", 0.7477, 0.2492, 0.0947], ["Ga", 0.5085, 0.4943, 0.0901], ["Ga", 0.7551, 0.7445, 0.0874], ["Sb", 0.1364, 0.3913, 0.0446], ["Sb", 0.3665, 0.1339, 0.0474], ["Sb", 0.1258, 0.8756, 0.0405], ["Sb", 0.384, 0.6303, 0.048], ["Sb", 0.6344, 0.3616, 0.0437], ["Sb", 0.8732, 0.1177, 0.0559], ["Sb", 0.6226, 0.8716, 0.0406], ["Sb", 0.8687, 0.6099, 0.0365], ["Ga", 0.0104, 0.2406, 0.0179], ["Ga", 0.2126, 0.0505, 0.0019], ["Ga", 0.0321, 0.7105, 0.9984], ["Ga", 0.2454, 0.5374, 0.9983], ["Ga", 0.4932, 0.2511, 0.9995], ["Ga", 0.7542, 0.0072, 0.0045], ["Ga", 0.4661, 0.7754, 0.9966], ["Ga", 0.7362, 0.4746, 0.9873], ["La", 0.246, 0.5359, 0.6219], ["O", 0.3572, 0.9328, 0.5807], ["Ta", 0.0008, 0.4871, 0.6884], ["Ta", 0.4583, 0.2503, 0.9107], ["O", 0.6977, 0.5059, 0.7376], ["La", 0.7175, 0.4865, 0.8669], ["O", 0.9716, 0.9099, 0.8085], ["O", 0.8369, 0.2122, 0.9044], ["O", 0.2759, 0.6927, 0.6576], ["La", 0.1956, 0.242, 0.6633], ["O", 0.333, 0.3199, 0.8891], ["La", 0.2037, 0.1748, 0.8775], ["La", 0.0216, 0.4637, 0.8189], ["O", 0.4079, 0.5072, 0.8013], ["La", 0.207, 0.7549, 0.9181], ["O", 0.5896, 0.4715, 0.6582], ["O", 0.0731, 0.7897, 0.6745], ["O", 0.9862, 0.4733, 0.9523], ["O", 0.3467, 0.0622, 0.6509], ["O", 0.6683, 0.1341, 0.5846], ["O", 0.5431, 0.2574, 0.6678], ["O", 0.0285, 0.2621, 0.7993], ["O", 0.3253, 0.6895, 0.8664], ["Ta", 0.9718, 0.7353, 0.6284], ["O", 0.6934, 0.8743, 0.5959], ["La", 0.2772, 0.4811, 0.7471], ["O", 0.6911, 0.0031, 0.6659], ["O", 0.9016, 0.7438, 0.7348], ["La", 0.5454, 0.9033, 0.5488], ["O", 0.863, 0.6423, 0.8828], ["Ta", 0.3999, 0.9941, 0.9366], ["O", 0.6596, 0.1435, 0.7288], ["O", 0.3753, 0.3719, 0.4734], ["O", 0.4422, 0.8544, 0.8205], ["O", 0.7892, 0.0213, 0.9534], ["Ta", 0.141, 0.203, 0.7677], ["O", 0.5414, 0.9528, 0.9192], ["O", 0.9368, 0.0479, 0.5621], ["La", 0.747, 0.5259, 0.6284], ["O", 0.2536, 0.1277, 0.722], ["La", 0.9904, 0.9508, 0.7034], ["O", 0.0922, 0.4121, 0.6537], ["O", 0.622, 0.9223, 0.7725], ["O", 0.0468, 0.0928, 0.7488], ["O", 0.8312, 0.4802, 0.803], ["O", 0.0521, 0.262, 0.9113], ["Ta", 0.3258, 0.0906, 0.5927], ["O", 0.4848, 0.0918, 0.8092], ["La", 0.9685, 0.0848, 0.9404], ["Ta", 0.3366, 0.0089, 0.7063], ["Ta", 0.9151, 0.3324, 0.9246], ["O", 0.5229, 0.3484, 0.7433], ["La", 0.3848, 0.3238, 0.5432], ["O", 0.0128, 0.6132, 0.5136], ["O", 0.9769, 0.47, 0.746], ["O", 0.042, 0.6523, 0.8038], ["O", 0.5888, 0.6443, 0.7859], ["O", 0.4992, 0.5405, 0.5035], ["O", 0.8624, 0.4082, 0.6893], ["O", 0.485, 0.0089, 0.7225], ["O", 0.1647, 0.3197, 0.7314], ["O", 0.2024, 0.4472, 0.8098], ["O", 0.089, 0.035, 0.4898], ["O", 0.2634, 0.0735, 0.9511], ["Ta", 0.6989, 0.2576, 0.5559], ["La", 0.7112, 0.1908, 0.6527], ["La", 0.6842, 0.069, 0.8914], ["O", 0.2866, 0.2425, 0.6023], ["Ta", 0.0224, 0.9168, 0.8673], ["Ta", 0.7149, 0.8398, 0.6497], ["O", 0.8836, 0.8678, 0.8836], ["O", 0.1536, 0.6231, 0.462], ["O", 0.5795, 0.2529, 0.8795], ["O", 0.4989, 0.1506, 0.9565], ["La", 0.8948, 0.1113, 0.7976], ["O", 0.1285, 0.5831, 0.7041], ["O", 0.7008, 0.8367, 0.5114], ["O", 0.3925, 0.1171, 0.8931], ["O", 0.1087, 0.8148, 0.7511], ["Ta", 0.8209, 0.4222, 0.7511], ["O", 0.4632, 0.695, 0.9485], ["La", 0.8607, 0.8685, 0.5495], ["O", 0.1367, 0.8223, 0.8538], ["O", 0.8188, 0.7489, 0.8063], ["O", 0.9173, 0.2667, 0.9763], ["O", 0.4799, 0.7287, 0.5624], ["O", 0.5079, 0.5116, 0.8955], ["O", 0.3356, 0.893, 0.9031], ["La", 0.3097, 0.5004, 0.8621], ["Ta", 0.9828, 0.5788, 0.913], ["O", 0.2277, 0.5701, 0.5522], ["O", 0.1877, 0.054, 0.5693], ["O", 0.2817, 0.6793, 0.7482], ["O", 0.3386, 0.395, 0.6743], ["O", 0.2761, 0.7561, 0.4933], ["O", 0.1151, 0.5763, 0.8863], ["Ta", 0.4742, 0.9642, 0.7834], ["O", 0.0241, 0.0694, 0.8622], ["O", 0.0066, 0.8837, 0.607], ["La", 0.2542, 0.9411, 0.5107], ["La", 0.711, 0.7084, 0.7413], ["O", 0.2321, 0.168, 0.8099], ["O", 0.6504, 0.5619, 0.5725], ["O", 0.4408, 0.9517, 0.4935], ["Ta", 0.7772, 0.7676, 0.859], ["O", 0.4605, 0.529, 0.7236], ["La", 0.2675, 0.7844, 0.8056], ["O", 0.0822, 0.1229, 0.9944], ["O", 0.7723, 0.4249, 0.9375], ["O", 0.4229, 0.1322, 0.5547], ["Ta", 0.9781, 0.7701, 0.7808], ["Ta", 0.493, 0.39, 0.6875], ["O", 0.3934, 0.9031, 0.9831], ["La", 0.5051, 0.7842, 0.8814], ["O", 0.0507, 0.2041, 0.6036], ["O", 0.6216, 0.1115, 0.4802], ["O", 0.8238, 0.9876, 0.7396], ["O", 0.7584, 0.3327, 0.599], ["O", 0.472, 0.3583, 0.9574], ["O", 0.0992, 0.6728, 0.6087], ["O", 0.6369, 0.8439, 0.7017], ["O", 0.8628, 0.8403, 0.6609], ["O", 0.6158, 0.4163, 0.8129], ["O", 0.6768, 0.8814, 0.8622], ["Ta", 0.1566, 0.6709, 0.5217], ["Ta", 0.54, 0.5053, 0.7733], ["O", 0.6034, 0.5438, 0.9781], ["O", 0.5728, 0.3254, 0.541], ["Ta", 0.6767, 0.9954, 0.7241], ["O", 0.7959, 0.2417, 0.5111], ["O", 0.3196, 0.5201, 0.95], ["O", 0.8986, 0.0837, 0.6527], ["O", 0.1699, 0.6596, 0.9845], ["O", 0.001, 0.7085, 0.9432], ["O", 0.1425, 0.8085, 0.547], ["O", 0.2184, 0.2485, 0.508], ["O", 0.9212, 0.4402, 0.8799], ["O", 0.0778, 0.9255, 0.9199], ["O", 0.117, 0.0271, 0.6521], ["La", 0.6107, 0.2314, 0.7923], ["La", 0.0543, 0.1811, 0.5302], ["Ta", 0.1962, 0.7297, 0.7048], ["O", 0.6613, 0.6695, 0.8712], ["O", 0.7981, 0.2792, 0.7645], ["Ta", 0.5106, 0.5831, 0.5563], ["O", 0.6982, 0.6904, 0.6578], ["O", 0.868, 0.7073, 0.5902], ["O", 0.9319, 0.6006, 0.6603], ["O", 0.7355, 0.1189, 0.8286], ["La", 0.2056, 0.854, 0.6165], ["O", 0.8963, 0.8834, 0.4777], ["Ta", 0.4767, 0.5314, 0.9476], ["O", 0.2655, 0.8782, 0.6918], ["O", 0.4135, 0.4929, 0.5857], ["O", 0.3256, 0.9445, 0.763], ["Ta", 0.0026, 0.0632, 0.6142]]}, "definitions": "The barrier for holes is the channel's valence edge less the insulator's, and that for electrons is the insulator's conduction edge less the channel's. By our own rule, the glass's valence edge passes over one filled level for every 20 anions, which in oxides usually puts it 0.2 to 0.7 eV under the highest, and with nitrogen can put it further. Its conduction edge passes over up to as many empty levels that are spread over fewer than ten atoms.", "run_times": ["r²SCAN and HSE06 on the channel's crystal in our DFT code (8 atoms): 64 s on 16 vCPUs (AMD EPYC).", "melt, quench and vibrations of the glass with PET-MAD, 6 runs (96 atoms): 707 to 2,110 s each on 4 vCPUs (AMD EPYC, Intel Xeon).", "r²SCAN relaxation of the glass in our DFT code, 6 runs (96 atoms): 249 to 568 s each on 16 vCPUs (AMD EPYC).", "levels of the glass in our DFT code, once with HSE06 and twice with dielectric-dependent PBE0, 6 runs (96 atoms): 239 to 573 s each on 16 vCPUs (AMD EPYC, Intel Xeon).", "melt and quench of the insulator on the channel with PET-MAD, 10 runs (244 atoms): 718 to 1,543 s each on 16 vCPUs (AMD EPYC, Intel Xeon).", "r²SCAN relaxation of the stack in our DFT code, 10 runs (244 atoms): 389 to 604 s each on 16 vCPUs (AMD EPYC, Intel Xeon)."]}